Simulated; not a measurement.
{"formula": "SrCoF4", "space_group": "Ama2", "property": "Bader charges", "method": {"name": "r²SCAN+U (U = 2.3 eV on Co), with Bader's analysis of the density", "program": "our DFT code", "known_error": "In our tests on over 100 crystals, our DFT code's and VASP's mean charges of an element differed by 0.01 e in the median, and by about 0.3 e at most, in perchlorates, where our DFT code's match a calculation with all the electrons."}, "notes": ["A Bader charge is not an oxidation state: in a salt it's usually smaller, and in an alloy it also counts how the atoms share the space.", "Our own script averages the atoms' charges, and gives any maximum of the density on a bond between two like atoms of a non-metal or metalloid to those atoms.", "The remaining notes are on the crystal's structure and ground state.", "In our tests on five chlorides and bromides, the gap in r²SCAN with a U was up to 1.5 eV too narrow. We have tested no fluoride, whose gap may be several eV too narrow.", "r²SCAN+U can choose the wrong magnetic order, or give one to a crystal that really has none.", "With a U, an order of the d orbitals can distort a crystal far more than it really does."], "caution": "The crystal's structure or ground state is in some doubt; see the notes after the results.", "values": {"mean_charges_e": {"Sr": 1.76, "Co": 1.53, "F": -0.82}, "mean_basin_volumes_Å3": {"Sr": 18.0, "Co": 8.9, "F": 14.6}}, "structure": {"cell": {"a": 5.553, "b": 14.945, "c": 4.109}, "sites": [["Sr", "4b", 0.25, 0.1683, 0], ["Co", "4b", 0.25, 0.4072, 0.0091], ["F", "4a", 0, 0, 0.5327], ["F", "4b", 0.25, 0.3926, 0.5112], ["F", "8c", 0.0064, 0.1899, 0.5018]], "relaxed_in": "r²SCAN+U (U = 2.3 eV on Co)", "starting_structure": "a calculated one from the Alexandria database"}, "ground_state": {"method": "r²SCAN+U", "program": "our DFT code", "energy_above_hull_meV_per_atom": 70, "magnetic_order": "antiferromagnetic"}, "notes_on_the_results": {"notes": ["The remaining notes are on the crystal's structure and ground state.", "The crystal's relaxation began in space group Cmcm with 12 atoms in the primitive cell, and didn't keep that symmetry.", "Another structure of this formula, one built by analogy with a form of BaCoF₄, in space group Cmc2_1, lies 42 meV per atom below the crystal."]}, "run_times": {"this_property": ["Our DFT code, r²SCAN+U single point with Bader charges (24 atoms, 120 k-points, spin-polarised): 32 s on 16 vCPUs (AMD EPYC)."]}}